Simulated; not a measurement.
{"material": "amorphous Ti₆₄B₃₀W₆", "nominal_atomic_percent": {"B": 30.0, "Ti": 64.0, "W": 6.0}, "how_its_cells_were_made": "The learned potential PET-MAD-S 1.6 cooled 6 melts of about 100 atoms (starting temperature 2900 to 3200 K) at 79 to 88 K/ps, with its pressure corrected to DFT's, to 45% of their starting temperature, and then to 300 K in a few ps. VASP, in r²SCAN at one k-point, without spin, then relaxed each glass's atoms and volume at 0 K. So fast a quench leaves more disorder than a real glass has, and the composition may really crystallise or unmix.", "cell": "Number 1 of 6. One cell's values scatter about the glass's.", "atoms_in_the_cell": {"B": 30, "Ti": 64, "W": 6}, "structure": {"method": "A learned potential's quench, relaxed in r²SCAN by VASP.", "cubic_cell_side_angstrom": 11.066, "positions_angstrom": {"B": [[8.64, 4.42, 4.17], [7.97, 7.77, 1.01], [0.48, 3.55, 8.54], [0.27, 9.09, 4.49], [3.17, 3.97, 2.28], [1.54, 4.58, 1.85], [9.85, 0.08, 10.4], [5.38, 1.29, 5.06], [5.37, 5.71, 10.66], [2.35, 6.32, 9.75], [3.52, 4.04, 7.1], [9.45, 7.91, 0.13], [8.66, 7.09, 7.73], [7.1, 2.53, 0.44], [4.93, 8.39, 5.64], [0.91, 1.6, 5.43], [8.61, 3.27, 0.07], [9.72, 0.38, 3.03], [3.43, 0.48, 7.79], [6.38, 2.25, 2.0], [4.65, 10.22, 2.1], [9.54, 4.03, 5.57], [3.23, 10.29, 3.16], [10.8, 7.64, 3.64], [7.85, 5.56, 7.98], [7.18, 5.16, 3.71], [2.91, 9.99, 7.21], [1.9, 3.1, 9.48], [6.14, 8.82, 9.19], [3.94, 8.45, 7.15]], "Ti": [[0.06, 9.48, 0.12], [7.84, 9.43, 7.75], [1.06, 4.07, 5.65], [6.77, 4.15, 9.72], [1.6, 2.82, 3.43], [5.27, 8.56, 0.28], [5.2, 10.32, 6.82], [10.86, 6.78, 9.75], [7.99, 3.37, 7.32], [1.54, 10.83, 9.18], [5.03, 2.24, 7.36], [9.71, 0.0, 8.13], [1.86, 8.1, 8.02], [3.12, 0.73, 5.45], [3.56, 6.41, 6.21], [10.72, 5.11, 3.69], [9.66, 9.24, 2.4], [8.16, 1.58, 9.61], [1.53, 8.76, 2.51], [0.77, 10.48, 6.39], [3.86, 3.43, 5.03], [10.09, 8.66, 8.79], [6.79, 9.21, 2.32], [8.02, 9.75, 10.68], [10.27, 5.48, 7.15], [9.8, 2.34, 4.07], [4.28, 1.52, 2.83], [7.41, 0.82, 6.35], [2.47, 5.8, 3.58], [3.43, 5.86, 0.88], [9.51, 10.72, 5.14], [2.26, 2.65, 0.66], [0.96, 6.96, 5.5], [9.06, 5.66, 0.58], [6.36, 6.19, 1.59], [6.26, 7.45, 7.21], [11.03, 1.97, 10.03], [5.74, 6.55, 4.58], [9.49, 4.28, 9.33], [1.04, 0.07, 3.7], [2.93, 10.78, 0.75], [0.34, 6.76, 1.49], [1.82, 5.22, 7.92], [3.85, 4.34, 9.38], [2.79, 9.0, 5.13], [9.71, 8.07, 5.83], [6.14, 0.16, 8.98], [8.72, 1.07, 1.15], [3.97, 9.74, 9.25], [2.39, 8.23, 10.86], [6.74, 3.19, 4.88], [5.2, 4.34, 3.03], [4.19, 8.04, 2.87], [7.38, 0.67, 3.49], [0.96, 4.78, 10.59], [7.49, 7.05, 9.79], [10.62, 3.37, 1.39], [5.67, 4.87, 6.97], [10.43, 2.32, 7.05], [5.83, 0.54, 0.61], [0.26, 0.72, 1.42], [8.6, 6.82, 3.17], [7.27, 8.88, 5.02], [5.01, 3.5, 0.6]], "W": [[2.17, 2.32, 7.48], [5.19, 10.26, 4.26], [4.33, 7.05, 9.11], [3.68, 1.6, 9.78], [7.96, 3.78, 2.18], [8.06, 5.84, 5.75]]}}, "density": {"method": "The volume that VASP's r²SCAN gave after the learned potential's quench.", "known_error": "Against 31 measured amorphous metals it was 3% high on average, and its root-mean-square error in a change was 9%.", "g_per_cm3": 5.5}, "resistivity": {"method": "Calculated by the Kubo–Greenwood formula, in r²SCAN without spin, by our plane-wave PAW DFT code, at 500 eV on a shifted 3×3×3 mesh. The formula's delta function is broadened to a half-width of 0.1 eV at 1/e of its height. The conductivity is averaged over the axes. The structure is VASP's relaxed one, with no thermal motion, so the temperature enters only by the Fermi function. Spin–orbit coupling, localisation beyond the cell, and a real sample's impurities, voids and surfaces are left out.", "known_error": "It narrowly missed our bar on 93 measured amorphous metals with under 40% of Mn, Fe and Co. It was about 10% low on average, and the root-mean-square error of the logarithm was 26% (32% among films), against 53% for one constant. By a split made afterwards, the 71 that are based on transition metals give 21% against 28%, with 83% of clearly different pairs in the right order, where our bar is 85%. All ten that measure over 300 µΩ cm came out at 0.4 to 0.7 of that. Only one of the 93 held nitrogen, and none was a boride or phosphide of an early transition metal.", "at_300_k_microohm_cm": 225.0, "at_other_broadenings_microohm_cm": {"0.05 eV": 226.0, "0.2 eV": 216.0, "0.4 eV": 193.0}, "notes_on_the_results": {"cautions": ["The ten checked alloys that were calculated at over 200 µΩ cm came out at 0.5 to 1.4 of their measured values, and mostly too low."]}}, "density_of_states": {"method": "Our sums over the same levels, in r²SCAN without spin, by our plane-wave PAW DFT code, each broadened by exp(−x²/s²) with s = 0.15 eV, and counting both spins.", "known_error": "It wasn't checked against measurements. A measured Sommerfeld coefficient is larger than the bare one, by the electrons' coupling to vibrations and spins.", "at_the_fermi_level_per_ev_and_atom": 0.74}, "run_times": ["r²SCAN ground state and Kubo–Greenwood sums in our DFT code (100 atoms): 174 s on 16 vCPUs (AMD EPYC)."]}